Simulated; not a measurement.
{"formula": "NaPbBi", "space_group": "Cmc2_1", "property": "band gap", "method": {"name": "HSE06, without phonons or spin–orbit coupling, but for the values that name the coupling", "program": "dft", "known_error": "In our tests HSE06 closed several narrow gaps, of up to 0.3 eV, and an optical one of 0.75 eV. A zero can also be false where the real crystal has a lower symmetry."}, "caution": "The crystal's structure or ground state is in some doubt; see the notes after the results.", "structure": {"cell": {"a": 4.925, "b": 10.453, "c": 7.375}, "sites": [["Na", "4a", 0, 0.0332, 0], ["Pb", "4a", 0, 0.3354, 0.2156], ["Bi", "4a", 0, 0.3498, 0.7916]], "relaxed_in": "r²SCAN+rVV10", "starting_structure": "a calculated one from the Alexandria database"}, "values": {"band_gap_eV": 0.0, "band_gap_with_spin_orbit_eV": 0.0}, "ground_state": {"method": "r²SCAN+rVV10", "program": "dft", "energy_above_hull_meV_per_atom": 1, "band_gap_eV": 0.0, "band_gap_with_spin_orbit_eV": 0.0, "magnetic_order": "none"}, "notes_on_the_results": {"notes": ["When HSE06 is made self-consistent with spin–orbit coupling, there is still no gap.", "The remaining notes are on the crystal's structure and ground state.", "Learned potentials relaxed some other structures of this formula and put them higher, and DFT didn't calculate them, so one may still be lower."]}, "run_times": {"this_property": ["HSE06 single point with band energies (6 atoms, 108 k-points, bands at 6 k-points): 25 s on 16 vCPUs (AMD EPYC).", "r²SCAN+SOC single point with band energies (6 atoms, 160 k-points, with a search for the band edges over many further k-points): 12 s on 16 vCPUs (AMD EPYC).", "HSE06+SOC single point with band energies (6 atoms, 108 k-points, bands at 4 k-points): 5.0 min on 16 vCPUs (Intel Xeon).", "r²SCAN single point, 2 runs (6 atoms): 4 s (75 k-points) and 13 s (480 k-points) on 4 vCPUs (AMD EPYC).", "r²SCAN single point with band energies (6 atoms, 240 k-points, bands at 208 k-points): 6 s on 16 vCPUs (AMD EPYC).", "Together these used 93 vCPU-minutes."]}}